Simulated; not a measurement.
{"step": "SiH2Cl2* → SiHCl2* + H*", "covered_by": "F*, 8 in the cell, or 5.1 a nm²", "face": "PtSi(011)", "about": "Part of a network of reactions for the thermal atomic layer deposition of PtSi on itself. The slab was cut from the crystal at rev-vdW-DF2's lattice (a = 5.657, b = 3.626, c = 5.967 Å), and is 8.2 Å thick, with its lowest 50% of atoms held and Si outermost. In rev-vdW-DF2 it had the lowest surface energy of 37 endings of 9 low-index faces that aren't polar, each in its smallest cell, at chemical potentials midway between those of the film's equilibria with its two neighbouring solids. In rev-vdW-DF2's tests of this slab with Cl, CO and an adatom, a finer k-mesh than the energies' moved an energy of adsorption by up to 0.02 eV (1.4%), and more held layers by 0.11 eV (9.7%), where the percentages are of those energies' mean size.", "method": "Plane-wave PAW DFT in our DFT code. rev-vdW-DF2 made the structures and vibrations, from starts that learned potentials proposed, and r²SCAN+rVV10, optB88-vdW and RPBE are single points on those structures. optB88-vdW is close kin to rev-vdW-DF2, so their agreement shows little. RPBE has no dispersion, so it binds large fragments too weakly, to the slab and to each other. A star marks what is adsorbed. Energies are electronic, with no zero-point energy unless they say so. PET-MAD ran with D3 dispersion. The slab is Pt48Si48, with its lowest 48 atoms held, in a cell of 1.58 nm² by 25 Å, with a dipole correction. Its k-mesh is 2×2 shifted for structures and 2×2 shifted for energies, which are extrapolated from a Gaussian smearing of 0.2 eV. Each energy had a search for lower electronic states. rev-vdW-DF2's also tested for a magnet, and the other methods have spin only where it found one. In a bond or a structure the slab's atoms are marked (s) and the layer's (l), and z is from the slab's highest atom under the layer alone. Atoms count as bonded within 1.22 times the sum of their covalent radii plus 0.1 Å, and hollows of different stacking aren't told apart. Wavenumbers are with the slab held still, so by the reduced mass the stretch of a bond to one of its atoms is too low, by up to about half where that atom is much the lighter. The layer is held still too, so the stretch of a heavy atom's bond to one of its light atoms can be several times too low. The layer's copies are spectators, and whatever the equation names is added to them. Every structure has that same count, which stay whole on the slab but are arranged anew, and its energy is taken against the layer alone, as its own search arranged it, which needn't be the lowest way. What is added can squeeze the spectators into the rest of a small cell, which can cost more than on a wide face at this coverage. Only a metal atom that is added, bare or in a complex, may bond to spectators, and not if one of its ligands is their like. Any other bond to one counts as another species, and so as another step. Whether such a layer would form, or last at a process's temperature, isn't tested here. Each reactant and product is at its lowest found, in a cell of its own with the whole layer. But SiH2Cl2* was sought by landing the free molecule, so a lower form may lie behind a barrier. A path may pass through such a form, and the values still count from the given one.", "the_layer_alone_in_rev-vdW-DF2": {"copies_by_their_bonds": {"F to 1 Si": 8}}, "search": "The learned potential PET-MAD began 18 scans and 40 guesses with the bonds half made, tried tops in 112 further arrangements of the spectators, and refined the lowest. DFT tried 2 of its lowest paths, and a lower one may exist. Moves between sites, of the spectators too, are taken to be faster than the step.", "known_errors": ["Against 15 barriers of small molecules on Ru, Rh, Ir and NiAl, derived from measurements (three are those of functionals that match molecular beams, one of them RPBE), the mean absolute error was 0.41 eV (46% of the mean size) in rev-vdW-DF2, 0.50 (55%) in r²SCAN+rVV10, 0.35 (39%) in optB88-vdW and 0.16 (18%) in RPBE. On average rev-vdW-DF2 put the 7 from the gas 0.56 eV (77%) too low, the 5 splittings on the surface 0.29 eV (31%) too low and the 3 recombinations 0.28 eV (22%) too high. In rev-vdW-DF2, 29 differences between them of over 0.2 eV (0.87 on average) were 58% off, and 86% had the right sign. So rev-vdW-DF2 missed our pass mark (0.2 eV and 25%, with differences under 50% off and 85% right in sign). RPBE met it. Trends between faces are barely tested. No measured case had a halogen, a precursor or a large ligand, or was on Mo or a silicide.", "That check is of clean faces. Among spectators only two values were checked, water's binding among O on Ru and CO's barrier to burning among O on Rh (with 0.44 of a layer, against the measured 0.5), and the mean absolute error was 0.18 eV (20% of the mean size) in rev-vdW-DF2, 0.33 (37%) in r²SCAN+rVV10, 0.18 (21%) in optB88-vdW and 0.27 (30%) in RPBE. These are too few for a pass.", "A lower arrangement may exist. A fragment that is no step's reactant has seldom had such a start.", "Of 161 random states and tops on covered faces, a search twice as long from another seed found one lower by over 0.1 eV for 29 (18%), by 1.12 eV at most, and only a higher one for 25. It found one for 1 of the 2 that had none.", "In 14 random cases with no spin in the narrower cells, VASP's r²SCAN+rVV10 gave the saddles' heights over their two ends within 0.008 eV of this program's on average (1.0% of their mean size), and 0.04 eV at worst."], "outcome": "The top is a saddle that was converged on DFT's forces, with a negative curvature along its mode. DFT relaxations from its two sides gave the structures before and after it. Those could stop at 0.05 eV/Å, so either may be a shelf and no true minimum.", "top_above_the_reactants_eV": {"covered": {"rev-vdW-DF2": 0.48, "r²SCAN+rVV10": 0.46, "optB88-vdW": 0.57, "RPBE": 0.88, "range": "0.42 eV, 70% of their mean size (0.11 eV without RPBE)"}, "clean": {"rev-vdW-DF2": 0.33, "r²SCAN+rVV10": 0.31, "optB88-vdW": 0.4, "RPBE": 0.34}}, "top_above_the_free_molecule_eV": {"covered": {"rev-vdW-DF2": 0.14, "r²SCAN+rVV10": 0.04, "optB88-vdW": 0.11, "RPBE": 1.15, "range": "1.11 eV, 308% of their mean size (0.10 eV without RPBE)", "signs": "agree"}, "clean": {"rev-vdW-DF2": -0.03, "r²SCAN+rVV10": -0.1, "optB88-vdW": -0.06, "RPBE": 0.56}}, "top_above_the_products_eV": {"covered": {"rev-vdW-DF2": 0.51, "r²SCAN+rVV10": 0.59, "optB88-vdW": 0.52, "RPBE": 0.35, "range": "0.24 eV, 49% of their mean size (0.08 eV without RPBE)"}, "clean": {"rev-vdW-DF2": 1.65, "r²SCAN+rVV10": 1.91, "optB88-vdW": 1.65, "RPBE": 1.65}}, "reaction_energy_eV": {"covered": {"rev-vdW-DF2": -0.03, "r²SCAN+rVV10": -0.13, "optB88-vdW": 0.06, "RPBE": 0.53, "range": "0.66 eV, 352% of their mean size (0.19 eV without RPBE)", "signs": "differ"}, "clean": {"rev-vdW-DF2": -1.32, "r²SCAN+rVV10": -1.6, "optB88-vdW": -1.26, "RPBE": -1.31}}, "rise_of_the_top_from_the_clean_face_eV": {"rev-vdW-DF2": 0.17, "r²SCAN+rVV10": 0.14, "optB88-vdW": 0.17, "RPBE": 0.59, "range": "0.45 eV, 168% of their mean size (0.03 eV without RPBE)", "signs": "agree"}, "rates": {"about": "By transition-state theory, at kT/h over the highest in free energy of the top and the two sides, with no tunnelling, diffusion or count of equivalent paths. Where two fragments meet, a constant is per site, and is to be multiplied by both coverages. The adsorbate's atoms vibrate harmonically on a rigid slab, with imaginary modes and those under 50 cm⁻¹ raised to that, which understates the entropy of what is loosely bound. They leave out the layer's own vibrations and the entropy of its arrangements.", "°C": [200, 300, 400], "forward": {"rev-vdW-DF2_zero_point_change_to_the_top_eV": -0.04, "rev-vdW-DF2_prefactor_over_the_top_at_300_°C_per_s": "2.8e+11", "log10_rate_constant_per_s": {"rev-vdW-DF2": [6.8, 7.6, 8.2], "r²SCAN+rVV10": [7.0, 7.7, 8.3], "optB88-vdW": [5.8, 6.8, 7.5], "RPBE": [2.5, 4.1, 5.2], "range": [4.5, 3.6, 3.1], "range_without_RPBE": [1.2, 0.9, 0.8]}}, "backward": {"rev-vdW-DF2_zero_point_change_to_the_top_eV": -0.02, "rev-vdW-DF2_prefactor_over_the_top_at_300_°C_per_s": "5.8e+12", "log10_rate_constant_per_s": {"rev-vdW-DF2": [7.5, 8.5, 9.1], "r²SCAN+rVV10": [6.7, 7.8, 8.5], "optB88-vdW": [7.5, 8.4, 9.1], "RPBE": [9.3, 9.9, 10.3], "range": [2.6, 2.1, 1.8], "range_without_RPBE": [0.8, 0.7, 0.6]}}, "from_the_gas": {"about": "Of an ideal gas that is trapped at every collision, and then either leaves or takes this step, on 15 sites a nm². It assumes a free way to where the path begins, which may be a ready hole in the layer, so the real chance may be orders of magnitude lower.", "collisions_per_site_and_s_at_10_Pa": [8000.0, 7300.0, 6700.0], "log10_chance_per_collision_if_the_way_in_is_free": {"rev-vdW-DF2": [-6.0, -5.6, -5.3], "r²SCAN+rVV10": [-5.0, -4.8, -4.6], "optB88-vdW": [-5.7, -5.4, -5.1], "RPBE": [-16.8, -14.6, -12.9], "range": [11.8, 9.8, 8.3], "range_without_RPBE": [1.0, 0.8, 0.7]}}}, "in_rev-vdW-DF2": {"apart": {"SiH2Cl2*": "it lies clear of the slab", "SiHCl2*": "Si to 1 Pt", "H*": "H to 1 Pt"}, "along_the_path": {"before": {"eV_against_the_top_on_the_structures_mesh": -0.49, "parting_Si2–H4_Å": 1.52, "bonded": "no bond to the slab"}, "top": {"eV_against_the_top_on_the_structures_mesh": 0.0, "parting_Si2–H4_Å": 1.8, "bonded": "Si to 1 Pt; H to 1 Pt"}, "after": {"eV_against_the_top_on_the_structures_mesh": -0.14, "parting_Si2–H4_Å": 2.38, "bonded": "Si to 1 Pt; H to 2 Pt"}}, "at_the_top": {"bonds_to_the_slab_Å": {"Si2–Pt(s)": [2.65], "H4–Pt(s)": [1.67]}, "own_bonds_Å": {"Cl1–Si2": 2.05, "Si2–H3": 1.47, "Si2–H4": 1.8, "Si2–Cl5": 2.05}, "bader_charge_e": 0.25, "bader_charges_e": {"Cl1": -0.7, "Si2": 2.46, "H3": -0.58, "H4": -0.22, "Cl5": -0.71}, "work_function_eV": {"the_layer_alone": 6.17, "with_it": 5.9}, "wavenumbers_cm-1": "114i 47 67 80 122 161 230 415 492 558 595 780 789 1742 2244", "to_the_nearest_spectators_Å": ["Si2–F(l) 3.01", "Cl5–F(l) 3.12", "Si2–F(l) 3.12"], "structure_Å": "Cl1 0.00 0.00 2.95; Si2 0.55 -1.81 2.15; H3 1.84 -2.21 2.73; H4 -0.06 -1.11 0.59; Cl5 -0.85 -3.24 2.58; Pt(s) 1.04 -1.81 -0.46; F(l) 3.11 -0.31 1.69; F(l) -2.89 -1.11 1.55; F(l) 2.15 -4.42 1.54"}}, "notes": ["The two faces' tops are bound in unlike ways, so their difference includes a change of path.", "In RPBE the reactant lies above the free molecule at this structure, so barriers and rates from that state mean little there."], "doubts": ["The barrier to getting through the layer from the gas has no estimate here, and may be what limits this step."], "run_times": ["a search for a fragment's layers with the learned potential PET-MAD (120 atoms): 4,439 s on 16 vCPUs (AMD EPYC).", "anneals by molecular dynamics, and relaxations with a learned potential, and not DFT (104 atoms): 102 s on one shared H100.", "relaxations with a learned potential, and not DFT (104 atoms): 1 s on one shared H100.", "rev-vdW-DF2 relaxation of a slab in our DFT code, 3 runs (104 atoms): 97 to 128 s each on 16 vCPUs (AMD EPYC, Intel Xeon).", "rev-vdW-DF2 single point on a slab in our DFT code, with a search for lower electronic states, 3 runs (104 to 109 atoms): 52 to 720 s each on 16 vCPUs (AMD EPYC, Intel Xeon).", "a search for a fragment's poses with the learned potential PET-MAD (101 atoms): 426 s on 16 vCPUs (Intel Xeon).", "a search for a step's saddles with the learned potential PET-MAD, 2 runs (101 to 109 atoms): 1,061 to 5,174 s each on 16 vCPUs (AMD EPYC, Intel Xeon).", "a search for a fragment's poses among spectators with the learned potential PET-MAD (109 atoms): 405 s on 16 vCPUs (AMD EPYC).", "rev-vdW-DF2 search for a saddle and its ends in our DFT code, with the learned potential PET-MAD choosing the steps (109 atoms): 1,029 s on 16 vCPUs (Intel Xeon).", "r²SCAN+rVV10 single point on a slab in our DFT code, with a search for lower electronic states, 2 runs (104 to 109 atoms): 228 to 306 s each on 16 vCPUs (AMD EPYC, Intel Xeon).", "optB88-vdW single point on a slab in our DFT code, with a search for lower electronic states, 2 runs (104 to 109 atoms): 65 to 66 s each on 16 vCPUs (AMD EPYC, Intel Xeon).", "RPBE single point on a slab in our DFT code, with a search for lower electronic states, 2 runs (104 to 109 atoms): 36 to 82 s each on 16 vCPUs (AMD EPYC, Intel Xeon).", "rev-vdW-DF2 force constants of an adsorbate by finite differences in our DFT code (109 atoms): 1,221 s on 16 vCPUs (Intel Xeon)."]}